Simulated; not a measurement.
{"formula": "Ba7B4S13", "space_group": "C2/c", "property": "surface energy and band edges", "of": {"face": "(1 1 0)", "termination": "half a plane of Ba2S2, with S at 0.29 Å beneath it as cut"}, "method": {"name": "r²SCAN+rVV10 on a slab, with HSE06 for the band edges that are marked so", "program": "dft", "known_error": "In our tests on ten faces, ionisation energies were on average 0.4 eV off in HSE06 and 0.8 in r²SCAN, and up to 1.1 and 1.7 too low (MgO), and seven faces' affinities 0.3 and 0.4 eV off on average, and up to 0.9 and 1.2; the surface energy is untested."}, "notes": ["The band edges are the crystal's own, and leave out the face's states in the gap.", "The cut leaves half of one plane on each side, and a face that ends in a whole plane can have very different values.", "The cut breaks 18.2 Ba–S (3.12 to 3.34 Å) bonds per nm², for the two new faces together.", "The slab is bare and stoichiometric. A learned potential (PET-OMat) chose its cut and starting positions, from which r²SCAN+rVV10 relaxed it, with its middle held. A reconstruction may have been missed.", "The remaining notes are on the crystal's structure and ground state.", "The gap in r²SCAN+rVV10 is typically 20 to 30% too narrow, by our tests."], "caution": "Some of these results are doubtful; see the notes after them.", "values": {"surface_energy_J_per_m2": 0.72, "ionisation_energy_eV": 5.75, "electron_affinity_eV": 3.03, "ionisation_energy_hse06_eV": 6.16, "electron_affinity_hse06_eV": 2.77, "gap_at_face_eV": 1.88, "filled_surface_states_above_valence_top_eV": 0.84, "tensile_surface_stress_averaged_over_directions_N_per_m": -0.1, "outer_atoms_move_out_from_slab_middle_A": {"S": -0.14, "Ba": -1.42}}, "structure": {"cell": {"a": 10.143, "b": 23.911, "c": 10.147, "beta": 90.16}, "sites": [["Ba", "4e", 0, 0.0021, 0.25], ["Ba", "4e", 0, 0.5095, 0.25], ["Ba", "4e", 0, 0.832, 0.25], ["Ba", "8f", 0.1058, 0.3278, 0.0304], ["Ba", "8f", 0.2201, 0.1749, 0.356], ["B", "8f", 0.0992, 0.1167, 0.0676], ["B", "8f", 0.1801, 0.3881, 0.3498], ["S", "4e", 0, 0.7044, 0.25], ["S", "8f", 0.0448, 0.0818, 0.4986], ["S", "8f", 0.0979, 0.1941, 0.0614], ["S", "8f", 0.101, 0.4245, 0.4854], ["S", "8f", 0.1874, 0.3104, 0.347], ["S", "8f", 0.2345, 0.08, 0.1472], ["S", "8f", 0.2426, 0.4234, 0.2053]], "relaxed_in": "r²SCAN+rVV10", "starting_structure": "a measured one from the Crystallography Open Database", "slab": {"atoms": 144, "thickness_A": 28.0, "surface_cell": {"a": 10.15, "b": 12.99, "gamma": 90.1}}}, "ground_state": {"method": "r²SCAN+rVV10", "program": "dft", "energy_above_hull_meV_per_atom": 0, "magnetic_order": "none"}, "notes_on_the_results": {"notes": ["Relaxing moves S atoms by up to 3.0 Å, so the values are of a face that has rearranged, and may no longer end as it was cut.", "Another cut of this face, which the learned potential puts about as low or lower, wasn't calculated to the end or failed a check."]}, "run_times": {"this_property": ["The learned potential PET-OMat, first guess at the structure, which DFT may not use (48 atoms): 19 s on 4 vCPUs (AMD EPYC).", "The learned potential PET-OMat, screening and relaxations of candidate slabs, 4 runs: from 2.2 min (at most 128 atoms, 1 face) to 9.5 min (at most 128 atoms, 10 faces) on 16 vCPUs (AMD EPYC), summing to 21 min.", "r²SCAN+rVV10 relaxation in a fixed cell, 8 runs (4 k-points, cell with vacuum): from 27 s (48 atoms, 5 steps) to 3.4 min (144 atoms, 6 steps) on 16 vCPUs (AMD EPYC), summing to 13 min.", "r²SCAN+rVV10 single point, 14 runs: from 11 s (48 atoms, 12 k-points) to 1.8 min (144 atoms, 4 k-points, cell with vacuum) on 16 vCPUs (AMD EPYC), summing to 10 min.", "r²SCAN+rVV10 single point with band energies, 6 runs: from 10 s (48 atoms, 6 k-points, bands at 1 k-point) to 4.3 min (144 atoms, 4 k-points, bands at 14 k-points, cell with vacuum) on 16 vCPUs (AMD EPYC), summing to 14 min.", "HSE06 single point with band energies (48 atoms, 6 k-points, bands at 2 k-points): 35 s on 32 vCPUs (AMD EPYC).", "HSE06 single point, 3 runs (cell with vacuum): from 78 s (48 atoms, 4 k-points) to 2.5 min (96 atoms, 2 k-points) on 16 vCPUs (AMD EPYC), summing to 6.2 min.", "Together these used 17 vCPU-hours.", "These runs were for 4 cuts of its faces together."]}}